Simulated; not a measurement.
{"formula": "FeGe2F6", "space_group": "C2/c", "property": "magnetic ordering temperature, exchange couplings and magnons", "method": {"name": "r²SCAN+U+rVV10 (U = 2.5 eV on Fe) fit to collinear orders' energies, with a classical Monte Carlo", "program": "The DFT code and UppASD 6.0.2", "known_error": "On oxides and fluorides with a U it was mostly too low, and came within a quarter of the measured ordering temperature for 7 of 9 in our first test but only 1 of 11 in a second, where it gave 0.1 to 2 times the measured one, and it was far too high for a ferromagnetic iodide."}, "notes": ["These values belong to the calculated collinear order, which may well not be the real one, and another order would have others.", "The couplings are from the energies of collinear orders, with the relaxed crystal held. 14 runs were made, in cells of up to 36 atoms. The k-meshes have 18 to 36 points.", "The model leaves out anisotropy, which can hold a collinear order against a small gain.", "The Curie–Weiss temperature is much rougher than an ordering temperature, and can have the wrong sign where couplings compete.", "A coupling's neighbours are the number of such pairs that an atom of its first site has, on average.", "With the same couplings, quantum spins S would have mean-field and Curie–Weiss temperatures (S + 1)/S times as large as these classical ones.", "With a U the couplings and magnons may still be too strong. Classical spins order too low, which can hide that in the temperature.", "The remaining notes are on the crystal's structure and ground state.", "In our tests on five chlorides and bromides, the gap in r²SCAN with a U was up to 1.5 eV too narrow. We have tested no fluoride, whose gap may be several eV too narrow.", "r²SCAN+U+rVV10 can choose the wrong magnetic order, or give one to a crystal that really has none."], "caution": "Some of these results are doubtful; see the notes after them.", "structure": {"cell": {"a": 12.156, "b": 8.614, "c": 5.333, "beta": 112.99}, "sites": [["Fe", "4e", 0, 0.1119, 0.25], ["Ge", "8f", 0.213, 0.3449, 0.1996], ["F", "8f", 0.0495, 0.2941, 0.0663], ["F", "8f", 0.1105, 0.0288, 0.632], ["F", "8f", 0.1732, 0.497, 0.4278]], "relaxed_in": "r²SCAN+U+rVV10 (U = 2.5 eV on Fe)", "starting_structure": "a calculated one from the Alexandria database"}, "values": {"neel_temperature_K": null, "mean_field_temperature_K": null, "curie_weiss_temperature_K": -3.3, "model_keeps_the_order": false, "magnon_bandwidth_meV": null, "mean_spins_with_what_they_induce_μB": {"Fe": 4.0}, "chief_couplings": [{"pair": "Fe–Fe", "distance_Å": 3.29, "neighbours": 2, "spins": "opposed", "J_meV": -0.39}, {"pair": "Fe–Fe", "distance_Å": 5.33, "neighbours": 2, "spins": "parallel", "J_meV": -0.09}, {"pair": "Fe–Fe", "distance_Å": 6.09, "neighbours": 2, "spins": "opposed", "J_meV": 0.05}]}, "ground_state": {"method": "r²SCAN+U+rVV10", "program": "dft", "energy_above_hull_meV_per_atom": 155, "magnetic_order": "antiferromagnetic"}, "notes_on_the_results": {"notes": ["They are fitted to E = −Σ J e·e over pairs of unit vectors, so a positive J favours parallel spins. There are 5 couplings, out to 7.4 Å, which take in those of longer bonds. Of the couplings, 2 are too small to tell from none, and taken as none. The fit misses the energies by 0.02 meV per spin, where those energies span 0.86 meV per spin. One of the orders lies 0.07 meV per spin below the calculated order.", "All of one atom's couplings add up to: Fe +0.51 meV. In such a sum each counts as positive where it favours this order. In the model, parallel spins lie 0.69 meV per spin above this order, with the structure held.", "Cooled in UppASD, the model ends in another collinear order, 0.09 meV per spin below this order. That gain is 26.3% of the cooled state's energy. In that state the Fe–Fe pairs at 6.09 Å that are opposed in this order have a mean cosine of +1.00.", "In a classical Monte Carlo (UppASD) the cooled state orders at 0.87 K, against 2.7 K in mean field. Since that state isn't the collinear order that was calculated, neither of its temperatures is given as a value.", "The remaining notes are on the crystal's structure and ground state.", "The crystal's relaxation moved far from the starting structure."]}, "run_times": {"this_property": ["r²SCAN+U+rVV10 single point, 2 runs (18 atoms, 36 k-points, spin-polarised): 18 to 24 s each on 4 vCPUs (AMD EPYC).", "r²SCAN+U+rVV10 single point, 12 runs (36 atoms, spin-polarised): from 11 s (18 k-points) to 25 s (24 k-points) on 16 vCPUs (AMD EPYC), summing to 3.2 min.", "UppASD, classical Heisenberg Monte Carlo temperature scan with the model's ground state (2 spins and 6 couplings per cell, supercells of some thousands of spins): 18 s on 16 vCPUs (Intel Xeon).", "Together these used 59 vCPU-minutes."]}}